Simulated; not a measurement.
{"formula": "Ca3Ru2O7", "space_group": "P2/c", "property": "surface energy and work function", "of": {"face": "(0 0 1)", "termination": "O (out of CaO), with Ca (out of CaO) at 0.35 Å, O at 0.51 Å, RuO at 0.98 Å, CaO at 1.45 Å, RuO at 1.92 Å, O at 2.40 Å, CaO at 2.58 Å, CaO at 2.93 Å and O at 3.11 Å beneath it as cut"}, "method": {"name": "r²SCAN on a slab", "program": "dft", "known_error": "In our r²SCAN tests on four faces of Fe and Ni, work functions were 0.25 to 1.0 eV too low, and Fe's mean surface energy matched measurement; other magnets' are untested."}, "notes": ["The slab was started in the crystal's magnetic order, and no other was tried at the face.", "The surface stress is rough: in our test on one face of a metal, it went from 0.8 to 1.9 N/m with the mesh and the thickness.", "The moments are sizes, for each element's outermost atoms, however deep those lie. Each is within a sphere whose radius is about 0.4 of its atom's shortest bond, so a change in that bond at the face changes the value by that alone.", "The cut isn't flat, but goes round some atoms.", "The slab is bare and stoichiometric. A learned potential (PET-OMat) chose its cut and starting positions, from which r²SCAN relaxed it, with its middle held. A reconstruction may have been missed, and no other thickness was tried.", "The remaining notes are on the crystal's structure and ground state.", "Without a U, r²SCAN can turn an insulating oxide or halide with moments into a metal.", "r²SCAN can give a metal moments that are too large, or that the real one lacks, and can choose the wrong order."], "caution": "The crystal's structure or ground state is in some doubt; see the notes after the results.", "structure": {"cell": {"a": 10.275, "b": 5.452, "c": 5.358, "beta": 103.96}, "sites": [["Ca", "2e", 0, 0.2413, 0.25], ["Ca", "4g", 0.3766, 0.2716, 0.4616], ["Ru", "4g", 0.1964, 0.2477, 0.848], ["O", "2e", 0, 0.8137, 0.25], ["O", "4g", 0.1734, 0.446, 0.5294], ["O", "4g", 0.2172, 0.0574, 0.1667], ["O", "4g", 0.3957, 0.2914, 0.9315]], "relaxed_in": "r²SCAN", "starting_structure": "a guess, made by putting other elements into another crystal's structure, and relaxing or resizing it with learned potentials", "slab": {"atoms": 96, "thickness_A": 10.4, "surface_cell": {"a": 10.9, "b": 11.63, "gamma": 117.9}}}, "values": {"surface_energy_J_per_m2": 1.44, "work_function_eV": 3.79, "tensile_surface_stress_averaged_over_directions_N_per_m": 0.6, "outer_atoms_move_out_from_slab_middle_A": {"O": -0.04}, "moment_within_spheres_of_topmost_atoms_μB": {"Ru": 1.18}, "their_moment_within_spheres_in_the_crystal_μB": {"Ru": 1.12}}, "ground_state": {"method": "r²SCAN", "program": "dft", "energy_above_hull_meV_per_atom": 30, "magnetic_order": "ferromagnetic", "kind_of_order_is_decided_in_this_method": false}, "notes_on_the_results": {"notes": ["The cut breaks 21.4 Ca–O (2.27 to 2.91 Å) and 7.1 Ru–O (1.96 to 1.99 Å) bonds per nm², besides 3.6 Ca–O (3.12 Å) contacts, for the two new faces together.", "The remaining notes are on the crystal's structure and ground state.", "The crystal's relaxation began in space group Ccce with 24 atoms in the primitive cell, and didn't keep that symmetry.", "Another structure of this formula, one from the Materials Project in space group Cmc2_1, lies 23 meV per atom below the crystal.", "The magnetic order is undecided, since an order that lay near or below parallel spins in rougher runs has no final run on this structure.", "The ground state leaves out spin–orbit coupling, which is strong on Ru, and can change or remove the moments, and with them the order and any gap."]}, "run_times": {"this_property": ["The learned potential PET-OMat, first guess at the structure, which DFT may not use (48 atoms): 14 s on 4 vCPUs (AMD EPYC).", "The learned potential PET-OMat, screening and relaxations of candidate slabs, 4 runs: from 2.6 min (at most 96 atoms, 1 face) to 6.6 min (at most 161 atoms, 5 faces) on 16 vCPUs, summing to 18 min.", "r²SCAN relaxation in a fixed cell, 4 runs (96 atoms, spin-polarised, cell with vacuum, 6 steps): from 2.6 min (28 k-points) to 6.4 min (14 k-points) on 16 vCPUs, summing to 19 min.", "r²SCAN single point, 7 runs (spin-polarised): from 2.0 min (48 atoms, 325 k-points) to 7.3 min (96 atoms, 25 k-points, cell with vacuum) on 16 vCPUs, summing to 32 min.", "Together these used 18 vCPU-hours.", "These runs were for 4 cuts of its faces together."]}}